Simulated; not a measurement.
{"formula": "AgNi2CoF8", "space_group": "Cmmm", "property": "core-level binding energy in X-ray photoemission", "of": {"line": "Ag 3d5/2"}, "method": {"name": "HSE06 without the valence electrons' spin–orbit coupling, with a core electron taken out of one atom in a supercell of 48 atoms, and the valence electrons relaxed (ΔSCF)", "program": "dft", "known_error": "In our tests without moments, this calculation in HSE06 put 15 measured lines of elements past Ti too low by 0.4 to 2.8 eV, so only differences between one element's crystals should be set against measurements."}, "notes": ["Counted from the valence band's top, an energy tells as much of that top as of the atom's charge, and a spectrum that is counted from the Fermi level would lie higher.", "The energies are the calculation's own, with no measured line to set their scale. In the supercell, the DFT code's search for a lower state of the electrons was off. Satellites, vibrations and surfaces are left out.", "The remaining notes are on the crystal's structure and ground state.", "r²SCAN+U can choose the wrong magnetic order, or give one to a crystal that really has none."], "caution": "Some of these results are doubtful; see the notes after them.", "structure": {"cell": {"a": 6.67, "b": 6.694, "c": 6.491}, "sites": [["Ag", "2a", 0, 0, 0], ["Ni", "4l", 0, 0.5, 0.2586], ["Co", "2d", 0, 0, 0.5], ["F", "4g", 0.3169, 0, 0], ["F", "4h", 0.3048, 0, 0.5], ["F", "8n", 0, 0.2067, 0.2769]], "relaxed_in": "r²SCAN+U (U = 2.4 eV on Ni and 2.3 eV on Co)", "starting_structure": "a calculated one from the Alexandria database"}, "values": {"binding_energy_from_the_valence_band_top_eV": null, "counted_from": "the valence band's top"}, "ground_state": {"method": "r²SCAN+U", "program": "dft", "energy_above_hull_meV_per_atom": 36, "magnetic_order": "ferrimagnetic"}, "notes_on_the_results": {"notes": ["The hole leaves the supercell charged, and the permittivity with which that is corrected for couldn't be calculated. So the energies are too low, by up to about 1.5 eV in a supercell of the usual size, and aren't counted as this crystal's values. The range over the sites needs no such correction.", "These are the figures that aren't counted. Ag 362.45 eV.", "The spins were started in the crystal's ferrimagnetic order, but without its U. The calculated moment on Ag, if it is real, would split the line into a multiplet. The hole's spin is lined up with it in the cheaper way, and only that one energy is given. Whether the hole leaves its atom in the same spin state isn't checked.", "The remaining notes are on the crystal's structure and ground state.", "The crystal has moments on Ag, which has no U, and in our tests on such compounds so narrow a gap in r²SCAN+U was typically a seventh of HSE06's."]}, "run_times": {"this_property": ["HSE06 single point (12 atoms, 64 k-points, spin-polarised): 3.1 min on 16 vCPUs (AMD EPYC).", "HSE06 ΔSCF core-level binding energy from a ground state and a core-hole run (48 atoms, 16 k-points, spin-polarised): 86 min on 16 vCPUs (AMD EPYC).", "r²SCAN+U single point, 2 runs (12 atoms, spin-polarised): 10 s (64 k-points) and 23 s (256 k-points) on 4 vCPUs (AMD EPYC).", "r²SCAN single point (12 atoms, 64 k-points, spin-polarised): 16 s on 4 vCPUs (AMD EPYC).", "r²SCAN ΔSCF core-level binding energy from a ground state and a core-hole run (48 atoms, 4×4×4 k-mesh, spin-polarised): 4.4 min on 16 vCPUs (AMD EPYC).", "Together these used 25 vCPU-hours."]}}